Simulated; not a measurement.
{"formula": "La4CoGa", "space_group": "C2/c", "property": "electric field gradients and quadrupole couplings", "method": {"name": "r²SCAN", "program": "dft", "known_error": "These runs use the DFT code's usual PAW data, as the ground state did."}, "notes": ["The gradients are for atoms at rest. Vzz is the tensor's principal value of largest size. A coupling is the size of eQVzz/h, for the isotope's tabulated quadrupole moment Q (Stone, IAEA, INDC(NDS)-0833, 2021). A site's number counts its element's sites in the structure's order.", "The gradients are those of the magnetic state, whose order, uneven filling of the orbitals or slight distortion can give a site a gradient or an asymmetry that the structure's symmetry forbids. Where it makes a site's atoms differ, the largest is given. An NQR line leaves out the hyperfine field of that order, which would split it.", "The remaining notes are on the crystal's structure and ground state.", "r²SCAN puts the magnetic metals Cr, Fe and Co too low in energy beside many of their compounds, so one that has been made can seem unstable, most of all where that element is among its competing phases.", "r²SCAN can give a metal moments that are too large, or that the real one lacks, and can choose the wrong order."], "caution": "Some of these results are doubtful; see the notes after them.", "structure": {"cell": {"a": 8.966, "b": 14.313, "c": 6.35, "beta": 120.17}, "sites": [["La", "8f", 0.1202, 0.187, 0.0847], ["La", "8f", 0.2298, 0.4385, 0.3292], ["Co", "4e", 0, 0.0086, 0.25], ["Ga", "4e", 0, 0.6243, 0.25]], "relaxed_in": "r²SCAN", "starting_structure": "a calculated one from the Alexandria database"}, "values": {"sites": {"La1": {"Vzz_1e21_V_per_m2": -10.3, "asymmetry": 0.61, "isotope": "139La", "quadrupole_coupling_size_MHz": 51.3, "highest_NQR_line_MHz": 10.6}, "La2": {"Vzz_1e21_V_per_m2": -4.64, "asymmetry": 0.81, "isotope": "139La", "quadrupole_coupling_size_MHz": 23.1, "highest_NQR_line_MHz": 4.61}, "Co": {"Vzz_1e21_V_per_m2": 6.98, "asymmetry": 0.87, "isotope": "59Co", "quadrupole_coupling_size_MHz": 70.9, "highest_NQR_line_MHz": 14.0}, "Ga": {"Vzz_1e21_V_per_m2": 5.18, "asymmetry": 0.38, "Vzz_axis": "at 69° to its shortest bond (to La)", "isotope": "69Ga", "quadrupole_coupling_size_MHz": 21.4, "highest_NQR_line_MHz": 11.0}}}, "ground_state": {"method": "r²SCAN", "program": "dft", "energy_above_hull_meV_per_atom": 57, "magnetic_order": "ferromagnetic"}, "notes_on_the_results": {"notes": ["At La1, La2 and Co, a coarser mesh of k-points may change the gradient by up to a quarter, or by 0.04 × 10²¹ V/m² where it is small.", "Where the asymmetry is near 1, Vzz's sign and axis say little."]}, "run_times": {"this_property": ["r²SCAN single point with electric field gradients (12 atoms, 540 k-points, spin-polarised): 10 min on 16 vCPUs (Intel Xeon).", "r²SCAN single point with electric field gradients on a coarser k-mesh as a check (12 atoms, 288 k-points, spin-polarised): 5.0 min on 16 vCPUs (Intel Xeon).", "Together these used 4.0 vCPU-hours."]}}